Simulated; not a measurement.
{"formula": "Cu3VTe2Se2", "space_group": "Cmm2", "property": "Pockels effect", "method": {"name": "r²SCAN perturbation theory for χ⁽²⁾, the Raman tensors, the Born charges and the vibrations at Γ, in a clamped cell at 0 K and at low optical frequency", "program": "The DFT code, with our own scripts for combining those by Veithen, Gonze and Ghosez's formula", "known_error": "In our tests on three crystals whose gaps in r²SCAN are under 1.5 eV, CdSe's r was 0.9 times the measured one, GaAs's 1.4 times, and CuCl's had the wrong sign."}, "notes": ["r is in Voigt's notation, with x, y and z along a, b and c. Symmetry gives the entries that aren't listed, and all change sign in the inverted crystal.", "Each largest value is over all polarisations of the light and directions of the field. The field's sense, which isn't given, is the one that makes r positive, and its parts' signs follow that.", "A field E changes the refractive index n by −n³rE/2.", "Copper's filled 3d levels lie too high in r²SCAN, which often makes the gap far too narrow, so the electrons' response may be several times too large.", "The values leave out spin–orbit coupling.", "The remaining notes are on the crystal's structure and ground state.", "r²SCAN puts Cu's and Ag's filled d levels too high, so such a compound's gap is typically 0.6 to 1.1 eV too narrow, and can close."], "values": {"largest_r_pm_per_V": 1.01, "largest_n3r_pm_per_V": 27.6, "largest_n3r_over_the_permittivity_along_the_field_pm_per_V": 2.76, "of_the_largest_r": {"light_polarised": "at θ = 43° from z and φ = 0° from x", "field": "at θ = 80° from z and φ = 180° from x", "electrons_part_pm_per_V": 1.19, "ions_part_pm_per_V": -0.18, "clamped_permittivity_along_the_field": 9.99, "vibrations_that_give_most": [{"frequency_cm-1": 111, "part_pm_per_V": -0.24, "kinetic_energy": "50% on Te, 34% on Cu and 14% on Se"}, {"frequency_cm-1": 304, "part_pm_per_V": 0.09, "kinetic_energy": "80% on V and 15% on Te"}, {"frequency_cm-1": 117, "part_pm_per_V": 0.08, "kinetic_energy": "54% on Te, 26% on Cu and 16% on Se"}]}, "r_pm_per_V": {"r51": -1.0, "r33": 0.58, "r13": -0.3, "r42": -0.28, "r23": -0.03}, "electrons_parts_pm_per_V": {"r51": -1.21, "r33": 0.92, "r13": -1.1, "r42": 0.19, "r23": 0.19}, "ions_parts_pm_per_V": {"r51": 0.22, "r33": -0.34, "r13": 0.81, "r42": -0.47, "r23": -0.22}, "refractive_indices_for_light_polarised": {"along a": 3.088, "along b": 2.961, "along c": 2.946}}, "structure": {"cell": {"a": 8.005, "b": 8.27, "c": 5.734}, "sites": [["Cu", "2a", 0, 0, 0], ["Cu", "4c", 0.25, 0.25, 0.4843], ["V", "2a", 0, 0, 0.4897], ["Te", "4d", 0.2613, 0, 0.7469], ["Se", "4e", 0, 0.2317, 0.2541]], "relaxed_in": "r²SCAN", "starting_structure": "a calculated one from the Materials Project"}, "ground_state": {"method": "r²SCAN", "program": "dft", "energy_above_hull_meV_per_atom": 2, "magnetic_order": "none"}, "notes_on_the_results": {"notes": ["The electrons' response keeps r²SCAN's own gap, which is about 0.7 eV on its k-mesh, though a mesh can miss the band edges. The cell is clamped, as above its acoustic resonances, so the part that a piezoelectric strain adds is left out.", "The product n³r is largest for about the same light and field as r.", "The ratio of n³r to the clamped permittivity along the field is largest for about the same light and field as r."]}, "run_times": {"this_property": ["r²SCAN DFPT Raman tensors and χ⁽²⁾ with their ground state (8 atoms, 4×4×4 k-mesh, 7×7×7 k-mesh for the density and further k-points of its own for the field's response): 2.4 min on 16 vCPUs (Intel Xeon).", "r²SCAN DFPT Γ-point phonons, permittivity and Born charges with their ground state (8 atoms, 128 k-points, further k-points of its own for the field's response): 68 s on 16 vCPUs (AMD EPYC).", "Together these used 56 vCPU-minutes."]}}